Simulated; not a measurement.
{"formula": "Cu3Al", "space_group": "Pmmm", "property": "optical response and colour of a metal", "method": {"name": "r²SCAN", "program": "dft", "known_error": "In our tests on 21 metals, its reflectance near 633 nm missed the measured one by 4 percentage points in the median, but by 19 to 28 in copper, TiN and AuAl₂, and in an earlier test by 38 in VN."}, "notes": ["The spectrum is that of independent particles, without local fields or spin–orbit coupling. The free electrons' damping isn't calculated, but taken as 0.1 eV. The transitions between bands are smeared by 0.1 eV, and their lifetimes, which would smooth peaks and dips, are left out.", "A reflectance is a flat surface's at normal incidence, and the colour is that of its mirror reflection in daylight. They and ε are means over polarisations. The film is free-standing and has that mean ε, and the sunlight is AM1.5G. The sphere is far smaller than the wavelength, and a value for a range is a mean over photon energy. The dip is the lowest clear local minimum from 390 to 750 nm, and its place is only rough.", "r²SCAN puts the filled d bands of Cu too high, so any transitions from them begin too low, in a true metal by some tenths of an eV.", "The lowest plasmon is taken as the first energy at which ε₁ rises through zero with an ε₂ under 2, or under 5 if that zero is sharp. The strongest peak of energy loss can lie far higher. Over 8 eV ε₁ often grazes zero, so the plasmon can be many eV wide, and another zero could have counted. Its energy hasn't been tested against measurement."], "values": {"unscreened_plasma_energy_of_free_electrons_eV": 8.55, "least_unscreened_plasma_energy_over_polarisations_eV": 8.33, "polarisation_of_plasmon_and_onset": "none, as they are those of the mean ε", "lowest_plasmon_eV": 14.67, "interband_onset_eV": null, "reflectance_percent": {"450 nm": 53, "550 nm": 61, "633 nm": 84, "650 nm": 85}, "permittivity_at_633_nm": {"ε1": -14, "ε2": 6.0}, "dip_in_reflectance": {"wavelength_nm": 520, "reflectance_percent": 48}, "interband_ε2": {"0.5 eV": 40, "0.75 eV": 21, "1 eV": 17, "1.25 eV": 14, "1.5 eV": 10, "2 eV": 4.8, "3 eV": 9.9, "5 eV": 7.5}, "plasmonic_quality_−ε1/ε2_at_633_nm": 2.4, "colour_CIELAB": {"L*": 84, "a*": 15, "b*": 11, "C*": 19}, "sunlight_absorbed_by_an_opaque_piece_percent": 22, "daylight_through_a_10_nm_film_percent": 46, "width_of_hyperbolic_range_eV": 0.0, "absorption_of_a_small_sphere_in_water_um2_per_um3": {"400 to 700 nm": 24, "700 to 1350 nm": 1.8}, "mean_interband_ε2_from_800_to_2500_nm": 19}, "structure": {"cell": {"a": 2.763, "b": 3.294, "c": 5.334}, "sites": [["Cu", "1a", 0, 0, 0], ["Cu", "2t", 0.5, 0.5, 0.2447], ["Al", "1c", 0, 0, 0.5]], "relaxed_in": "r²SCAN", "starting_structure": "a calculated one from the Alexandria database"}, "ground_state": {"method": "r²SCAN", "program": "dft", "energy_above_hull_meV_per_atom": 52, "magnetic_order": "none"}, "notes_on_the_results": {"notes": ["The free electrons' plasma energy is 8.55 eV (8.3 along a, 8.9 along b and 8.4 along c). With the transitions between bands, the lowest plasmon lies at 14.67 eV, where the mean ε₁ rises through zero and ε₂, with the free electrons' part, is 1.1.", "Up to 8 eV, the mean ε₂ of the transitions between bands has local peaks of 10 at 2.8 eV and 7.5 at 5.0 eV. It is already over 1 at 0.3 eV, the lowest energy that is looked at, so no onset is given. A clear window, in which it stays under 1 just above the plasmon, is looked for only where the plasmon lies under 5 eV.", "At 633 nm, by axis, ε is −14 + 8.7i along a, −15 + 6.7i along b and −13 + 2.5i along c. Depending on the polarisation, it reflects 78% along a, 83% along b and 91% along c, a contrast of 13 points.", "Between 0.5 and 5 eV, a small sphere of it in water absorbs with its most prominent peak at 2.24 eV, where its cross-section for each volume is 46 μm² per μm³ and ε is −3.8 + 2.7i for the polarisation that absorbs most. By 5 eV that cross-section has risen further, to 65. The sphere's plasmon needs ε₁ near −3.5 and a small ε₂.", "From 2.37 eV to 2.63 eV, ε₁ is negative for one polarisation and positive for another, and that is the widest of several such stretches. But to count as hyperbolic it has to be larger in size than ε₂ in both, and no such range is 0.05 eV wide. Within that stretch it comes nearest at 2.44 eV, where ε is −6.4 + 9.6i along a, −3.9 + 11i along b and 0.82 + 7.5i along c.", "The remaining notes are on the crystal's structure and ground state.", "The crystal lies 52 meV per atom above another structure of this formula, one from the Materials Project in space group Pmmn."]}, "run_times": {"this_property": ["r²SCAN single point with independent-particle optics (4 atoms, 1,188 k-points, 594-point k-mesh for the optics, 48 bands, k·p interpolation between the k-points): 49 s on 4 vCPUs (AMD EPYC)."]}}